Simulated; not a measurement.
{"formula": "Hf3Fe2Zn", "space_group": "P4/mmm", "property": "Bader charges", "method": {"name": "r²SCAN, with Bader's analysis of the density", "program": "our DFT code", "known_error": "In our tests on over 100 crystals, our DFT code's and VASP's mean charges of an element differed by 0.01 e in the median, and by about 0.3 e at most, in perchlorates, where our DFT code's match a calculation with all the electrons."}, "notes": ["A Bader charge is not an oxidation state: in a salt it's usually smaller, and in an alloy it also counts how the atoms share the space.", "Our own script averages the atoms' charges, and gives any maximum of the density on a bond between two like atoms of a non-metal or metalloid to those atoms.", "Electrons between the atoms, as in an electride, count as an atom's unless the density has a maximum there.", "The values leave out spin–orbit coupling.", "The remaining notes are on the crystal's structure and ground state.", "r²SCAN puts the magnetic metals Cr, Fe and Co too low in energy beside many of their compounds, so one that has been made can seem unstable, most of all where that element is among its competing phases.", "r²SCAN can give a metal moments that are too large, or that the real one lacks, and can choose the wrong order."], "caution": "The crystal's structure or ground state is in some doubt; see the notes after the results.", "structure": {"cell": {"a": 3.205, "c": 9.581}, "sites": [["Hf", "1a", 0, 0, 0], ["Hf", "2g", 0, 0, 0.3198], ["Fe", "2h", 0.5, 0.5, 0.1658], ["Zn", "1d", 0.5, 0.5, 0.5]], "relaxed_in": "r²SCAN", "starting_structure": "a calculated one from the Alexandria database"}, "values": {"mean_charges_e": {"Hf": 1.23, "Fe": -1.32, "Zn": -1.06}, "mean_basin_volumes_Å3": {"Hf": 14.8, "Fe": 17.7, "Zn": 18.7}}, "ground_state": {"method": "r²SCAN", "program": "our DFT code", "energy_above_hull_meV_per_atom": 54, "magnetic_order": "antiferromagnetic", "kind_of_order_is_decided_in_this_method": false}, "notes_on_the_results": {"notes": ["The remaining notes are on the crystal's structure and ground state.", "The magnetic order is undecided, since the lowest states are too close to rank with confidence."]}, "run_times": {"this_property": ["Our DFT code, r²SCAN single point with Bader charges (12 atoms, 484 k-points, spin-polarised): 35 s on 16 vCPUs (AMD EPYC)."]}}